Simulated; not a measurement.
{"formula": "TiCu3Al", "space_group": "Cmcm", "property": "relaxed structure and formation energy", "method": {"name": "r²SCAN", "program": "dft", "known_error": "On alloys and other crystals with few anions or none in our tests, it missed measured formation enthalpies by 0.05 eV per atom and volumes by 1.5% on average. Its competing phases and elements may have used any of our builds. Put on one zero, their energies agreed within 0.13 meV per atom in nine of ten, but about one magnetic run in fifty ended in another state."}, "notes": ["A learned potential took the relaxation's first steps, and DFT finished it. No distortion of lower symmetry was looked for, except any that an order of spins or orbitals brings, so the crystal may be unstable against one.", "The hull is built from a list of measured and predicted phases of these elements, in the same method. Most of those were relaxed by a learned potential and then loosely by DFT, which in a few left the potential's cell as it was.", "In our tests the cohesive energies of 22 transition metals missed by 0.4 eV per atom on average, and a compound carries its elements' errors in proportion.", "The states at the Fermi level are averaged over about 0.1 eV.", "A label such as Cu1 counts that element's sites, in the structure's order.", "The formation energy is relative to ω-Ti (lower in r²SCAN than its usual form), fcc Cu and fcc Al.", "Our list of phases has no other structure of this formula, so none was compared."], "values": {"formation_energy_eV_per_atom": -0.251, "energy_above_hull_meV_per_atom": 19, "cohesive_energy_eV_per_atom": 4.24, "band_gap_eV": 0.0, "states_at_fermi_level_per_eV_per_atom": 0.43, "unenhanced_sommerfeld_coefficient_mJ_per_K2_per_mol_of_atoms": 1.0, "density_g_per_cm3": 6.79, "volume_Å3_per_atom": 12.98, "magnetic_order": "none", "dimensions_of_bonding": 3, "is_polar": false, "nearest_neighbours_Å": {"Cu–Cu": 2.47, "Cu–Al": 2.56, "Ti–Cu": 2.57}, "neighbours": {"Ti": "9 Cu at 2.57 to 2.86 Å and 5 Al (4 at 2.97 and 1 at 3.02 Å)", "Cu1": "4 Cu (2 at 2.47 and 2 at 2.48 Å), 3 Al (2 at 2.59 and 1 at 2.79 Å) and 2 Ti at 2.60 Å", "Cu2": "4 Ti (2 at 2.57 and 2 at 2.60 Å), 4 Al (2 at 2.57 and 2 at 2.62 Å) and 5 Cu (1 at 2.95 and 4 at 2.97 Å)", "Cu3": "9 Cu (4 at 2.48 to 2.51 and 5 at 2.95 to 2.97 Å), 2 Al at 2.56 Å and 3 Ti (2 at 2.58 and 1 at 2.86 Å)", "Al": "9 Cu at 2.56 to 2.79 Å and 5 Ti (4 at 2.97 and 1 at 3.02 Å)"}, "lowest_mixture_of_other_formulas": [{"formula": "Cu2TiAl", "space_group": "Fm-3m", "share_of_atoms": 0.8, "formation_energy_eV_per_atom": -0.337, "structure_is_from": "the Materials Project"}, {"formula": "Cu", "share_of_atoms": 0.2}], "energy_above_that_mixture_meV_per_atom": 19}, "structure": {"cell": {"a": 4.193, "b": 14.691, "c": 4.215}, "sites": [["Ti", "4c", 0, 0.148, 0.25], ["Cu", "4c", 0, 0.5436, 0.25], ["Cu", "4c", 0, 0.7524, 0.25], ["Cu", "4c", 0, 0.9535, 0.25], ["Al", "4c", 0, 0.3538, 0.25]], "relaxed_in": "r²SCAN", "before_relaxation": {"source": "a calculated one from the Alexandria database", "space_group": "Cmcm", "cell": {"a": 4.221, "b": 14.914, "c": 4.245}, "sites": [["Ti", "4c", 0, 0.1483, 0.25], ["Cu", "4c", 0, 0.5447, 0.25], ["Cu", "4c", 0, 0.7522, 0.25], ["Cu", "4c", 0, 0.9533, 0.25], ["Al", "4c", 0, 0.3535, 0.25]]}}, "notes_on_the_results": {"notes": ["The relaxed crystal is itself among the listed phases, one from Alexandria.", "No lower state came from starting with parallel or opposed spins."]}, "run_times": {"relaxation_and_ground_state": ["The learned potential PET-MAD, first guess at the structure, which DFT may not use (10 atoms): 12 s on 4 vCPUs (AMD EPYC).", "r²SCAN single point, 12 runs: from 6 s (10 atoms, 280 k-points, light settings) to 2.5 min (20 atoms, 144 k-points, spin-polarised, light settings) on 4 vCPUs, summing to 8.5 min.", "r²SCAN relaxation (10 atoms, 288 k-points, 6 steps): 19 s on 4 vCPUs (Intel Xeon 6975P-C).", "r²SCAN single point with band energies (10 atoms, 336 k-points, bands at 302 k-points): 40 s on 4 vCPUs (Intel Xeon Platinum 8175M).", "Together these used 39 vCPU-minutes."]}}